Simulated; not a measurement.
{"formula": "Y2Cu2Al", "space_group": "Immm", "property": "electric field gradients and quadrupole couplings", "method": {"name": "r²SCAN", "program": "dft", "known_error": "In our tests on 74 crystals, none a known magnet or with a U, 83 quadrupole couplings lay typically 10% from the measured ones, but small ones can be far off, and in four salts with nearly degenerate d orbitals Fe's Mössbauer splittings were mostly 1.6 to 3 times too large."}, "notes": ["The gradients are for atoms at rest. Vzz is the tensor's principal value of largest size. A coupling is the size of eQVzz/h, for the isotope's tabulated quadrupole moment Q (Stone, IAEA, INDC(NDS)-0833, 2021).", "The gradients are those of the magnetic state, whose order, uneven filling of the orbitals or slight distortion can give a site a gradient or an asymmetry that the structure's symmetry forbids. Where it makes a site's atoms differ, the largest is given. An NQR line leaves out the hyperfine field of that order, which would split it."], "caution": "Some of these results are doubtful; see the notes after them.", "values": {"sites": {"Y": {"Vzz_1e21_V_per_m2": 1.86, "asymmetry": 0.61}, "Cu": {"Vzz_1e21_V_per_m2": 4.3, "asymmetry": 0.27, "Vzz_axis": "along c", "isotope": "63Cu", "quadrupole_coupling_size_MHz": 22.9, "highest_NQR_line_MHz": 11.6}, "Al": {"Vzz_1e21_V_per_m2": 0.78, "asymmetry": 0.29, "isotope": "27Al", "quadrupole_coupling_size_MHz": 2.75, "highest_NQR_line_MHz": 0.811}}}, "structure": {"cell": {"a": 4.195, "b": 5.526, "c": 8.614}, "sites": [["Y", "4i", 0, 0, 0.2995], ["Cu", "4g", 0, 0.2681, 0], ["Al", "2b", 0, 0.5, 0.5]], "relaxed_in": "r²SCAN", "starting_structure": "a calculated one from the Alexandria database"}, "ground_state": {"method": "r²SCAN", "program": "dft", "energy_above_hull_meV_per_atom": 11, "magnetic_order": "ferromagnetic", "kind_of_order_is_decided_in_this_method": false}, "notes_on_the_results": {"notes": ["By Löwdin's projections, Cu's d orbitals hold 9.70 electrons, and dxy + dx²−y² − (dxz + dyz)/2 − dz² is +0.01, with z along the axis of Vzz. These counts move charge from anions to cations, so they compare only between sites with like neighbours, and to about 0.03 electron. A positive imbalance makes Vzz more positive, but uneven p orbitals, which aren't counted, often outweigh it.", "At Y and Al, a coarser mesh of k-points may change the gradient by up to a quarter, or by 0.04 × 10²¹ V/m² where it is small.", "The remaining notes are on the crystal's structure and ground state.", "The magnetic order is undecided, since the lowest states are too close to rank with confidence. DFT often gives a metal weak moments that the real one lacks, so this one's may not be real."]}, "run_times": {"this_property": ["r²SCAN single point with electric field gradients, 2 runs (5 atoms, spin-polarised): 47 s (1,944 k-points) and 62 s (4,000 k-points) on 16 vCPUs (AMD EPYC).", "r²SCAN single point (5 atoms, 864 k-points, spin-polarised): 75 s on 4 vCPUs (AMD EPYC).", "Together these used 34 vCPU-minutes."]}}